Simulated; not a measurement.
{"material": "amorphous Zr₇₂Zn₂₈ oxide", "family": "optical oxide films and glasses", "design": {"base": "Zr", "second": "Zn", "second_percent": 28, "third": null, "third_percent": 0, "fourth": null, "fourth_percent": 0}, "nominal_atomic_percent": {"O": 63.24, "Zn": 10.29, "Zr": 26.47}, "method": "One cell of this glass, which learned potentials quenched from the melt and DFT then relaxed. One cell's values scatter about the glass's. Springs kept the hot anions from pairing. So fast a quench leaves more disorder than a real glass has, and the composition may really crystallise or unmix. VASP then calculated the cells in r²SCAN+rVV10 at one k-point, without spin. A cell counts as relaxed if no force is over 0.15 eV/Å. A learned potential proposes how the ions follow a strain or a field, and directions in which it slides are pinned. That can leave one cell's modulus a fifth too high. The moduli are Voigt's averages, an upper bound. Neighbours are counted within 1.32 times the cation's usual distance to its three nearest anions, and their means are over the cations. The mean bond length averages each kind of bond's median. The formation energy is from the elements' crystals and molecules, whose runs had their own cutoff and k-meshes, with no correction. The electrons' responses are plain r²SCAN's. The spectrum is of independent electrons on a finer mesh, with the empty bands raised by HSE06's shift. Tauc's line is fitted where α is 30,000 to 200,000 per cm, and no gap is given where it ends well below the cells' lowest transitions. The index is at 633 nm, from ε∞ in a finite field, with that spectrum's dispersion.", "check_against_measurements": {"summary": "Against measurements on dense films and bulk glasses of oxides and oxynitrides, this method's mean error, and its root-mean-square error in a change, were: density 1% low and 5% (45 cases); Young's modulus 18% low and 21% (29 cases); index 1% high and 3% (34 cases); dielectric constant κ 3% low and 37% (76 cases); Tauc gap 13% low and 23% (31 cases, and 1 with no value). Over amorphous materials of all sorts, they were 1% high and 2% for 50 bond lengths, and 1% high and 13% for 53 coordination numbers. No formation energy or thermal conductivity was compared.", "properties": {"density": {"bar": "met", "least_change_taken_as_resolved": "12%"}, "Young's modulus": {"bar": "missed, with an error in a change of 21% (23% among films), against a bar of 11% and 64% for predicting no change", "least_change_taken_as_resolved": "26%"}, "refractive index": {"bar": "missed, with an error in a change of 4.1% among films, against a bar of 3.5% and 19% for predicting no change", "least_change_taken_as_resolved": "7%"}, "dielectric constant κ": {"bar": "missed, with an error in a change of 37% (45% among films), against a bar of 15% and 90% for predicting no change", "least_change_taken_as_resolved": "57%"}, "Tauc gap": {"bar": "missed, with an error in a change of 23%, against a bar of 9% and 39% for predicting no change", "least_change_taken_as_resolved": "26%"}, "mean bond length": {"bar": "missed, with an error in a change of 2.7% among films, against a bar of 2% and 22% for predicting no change", "least_change_taken_as_resolved": "4%"}, "mean coordination number": {"bar": "missed, with an error in a change of 13% (15% among films), against a bar of 10% and 69% for predicting no change", "least_change_taken_as_resolved": "17%"}}}, "known_limit": "In the comparison with measurements, five of nine films with much La or Zr had a calculated κ of 1.6 to 1.8 times the measured one, though two of LaLuO₃ had a third too little. So a rise in κ that comes from adding either may not be real.", "atoms_in_the_cell": {"O": 62, "Zn": 10, "Zr": 26}, "density_g_per_cm3": 5.683, "youngs_modulus_gpa": 132.277, "mean_coordination": 5.972, "mean_bond_length_angstrom": 2.106, "formation_energy_ev_per_atom": -3.233, "bulk_modulus_gpa": 126.2, "shear_modulus_gpa": 49.904, "failures": [], "structure_from_the_learned_potential": {"cubic_cell_side_angstrom": 10.553, "positions_angstrom": {"O": [[6.673, 9.431, 0.628], [5.016, 6.306, 7.399], [2.802, 7.762, 5.957], [9.419, 9.216, 0.968], [0.647, 6.879, 0.196], [9.093, 4.072, 3.369], [7.785, 9.527, 3.593], [3.534, 4.705, 4.923], [0.032, 6.738, 7.978], [8.737, 5.636, 8.972], [3.292, 3.641, 9.551], [6.389, 6.757, 1.685], [5.231, 9.25, 8.073], [0.932, 4.192, 4.715], [8.739, 9.427, 8.813], [9.392, 1.824, 5.393], [9.037, 2.675, 8.406], [8.906, 1.485, 2.901], [6.921, 7.273, 8.95], [3.051, 1.173, 7.267], [0.523, 4.39, 9.985], [3.269, 10.052, 10.004], [1.774, 8.86, 1.983], [7.874, 7.657, 6.449], [6.705, 4.293, 8.513], [4.133, 7.99, 0.468], [4.16, 1.733, 4.884], [0.861, 3.721, 2.046], [3.118, 5.33, 1.331], [1.749, 4.734, 7.393], [6.218, 4.359, 2.888], [8.689, 6.811, 0.72], [5.147, 1.745, 8.905], [1.672, 1.789, 4.717], [5.547, 7.644, 4.346], [3.67, 3.26, 2.869], [0.629, 2.523, 7.131], [0.247, 7.35, 5.371], [1.029, 1.395, 9.652], [6.26, 5.239, 5.442], [0.619, 6.185, 2.945], [4.571, 10.412, 2.545], [7.922, 1.615, 0.354], [6.379, 1.899, 3.301], [2.748, 7.18, 8.858], [8.584, 4.291, 0.763], [0.766, 8.911, 9.211], [6.234, 3.476, 0.416], [8.583, 10.159, 6.107], [9.071, 4.984, 6.379], [7.264, 0.812, 7.9], [4.425, 3.329, 6.777], [3.461, 1.814, 0.875], [6.638, 2.346, 5.797], [5.072, 5.628, 10.084], [3.21, 6.809, 3.482], [0.608, 9.944, 6.799], [0.029, 9.453, 3.88], [6.019, 10.302, 5.675], [2.862, 9.877, 4.357], [8.548, 6.938, 3.724], [1.105, 1.185, 2.299]], "Zn": [[0.134, 10.115, 2.039], [2.061, 0.202, 5.866], [8.278, 10.399, 10.46], [2.192, 5.298, 9.312], [4.459, 6.763, 1.88], [4.714, 4.409, 8.338], [4.81, 9.917, 0.733], [6.768, 6.083, 3.636], [5.002, 9.505, 4.192], [0.95, 2.425, 0.622]], "Zr": [[7.732, 8.346, 1.895], [9.119, 8.597, 4.933], [4.355, 6.539, 5.46], [9.617, 7.657, 9.563], [7.631, 2.932, 2.036], [9.881, 5.506, 4.574], [2.405, 3.183, 6.209], [10.308, 5.322, 1.15], [7.642, 0.918, 4.599], [1.721, 8.225, 3.957], [1.327, 8.047, 7.378], [10.548, 2.419, 3.698], [7.317, 5.818, 7.212], [4.258, 3.712, 0.825], [7.147, 9.293, 7.509], [5.171, 1.277, 6.858], [5.371, 3.398, 4.543], [2.978, 1.366, 9.39], [7.133, 5.536, 10.429], [9.766, 1.07, 7.264], [2.104, 8.4, 0.083], [10.308, 4.335, 8.042], [3.161, 1.176, 3.048], [7.122, 2.376, 9.232], [4.833, 7.546, 9.101], [2.338, 4.914, 3.191]]}}, "structure_relaxed_by_dft": {"cubic_cell_side_angstrom": 10.549, "positions_angstrom": {"O": [[6.667, 9.431, 0.616], [5.031, 6.313, 7.389], [2.797, 7.753, 5.949], [9.421, 9.208, 0.965], [0.662, 6.868, 0.193], [9.077, 4.071, 3.368], [7.779, 9.524, 3.591], [3.524, 4.707, 4.928], [0.032, 6.718, 7.979], [8.731, 5.631, 8.965], [3.284, 3.628, 9.578], [6.4, 6.754, 1.66], [5.219, 9.254, 8.068], [0.932, 4.19, 4.717], [8.757, 9.437, 8.803], [9.397, 1.808, 5.385], [9.036, 2.668, 8.411], [8.907, 1.478, 2.885], [6.927, 7.283, 8.947], [3.047, 1.179, 7.271], [0.507, 4.376, 9.999], [3.265, 10.053, 10.0], [1.766, 8.859, 1.979], [7.864, 7.654, 6.439], [6.7, 4.294, 8.504], [4.132, 7.987, 0.466], [4.161, 1.723, 4.886], [0.851, 3.73, 2.054], [3.105, 5.326, 1.325], [1.756, 4.725, 7.416], [6.161, 4.365, 2.854], [8.696, 6.818, 0.713], [5.146, 1.743, 8.905], [1.675, 1.781, 4.712], [5.549, 7.632, 4.326], [3.657, 3.257, 2.873], [0.622, 2.519, 7.121], [0.237, 7.343, 5.377], [1.026, 1.39, 9.652], [6.261, 5.229, 5.429], [0.62, 6.199, 2.96], [4.576, 10.408, 2.55], [7.938, 1.62, 0.352], [6.38, 1.911, 3.306], [2.748, 7.18, 8.846], [8.582, 4.303, 0.771], [0.765, 8.904, 9.203], [6.247, 3.469, 0.406], [8.583, 10.153, 6.107], [9.067, 4.971, 6.383], [7.257, 0.802, 7.9], [4.425, 3.327, 6.777], [3.503, 1.8, 0.878], [6.642, 2.338, 5.804], [5.066, 5.623, 10.077], [3.213, 6.805, 3.482], [0.614, 9.943, 6.804], [0.025, 9.45, 3.882], [6.023, 10.288, 5.677], [2.862, 9.862, 4.345], [8.549, 6.926, 3.714], [1.112, 1.202, 2.286]], "Zn": [[0.129, 10.131, 2.041], [2.071, 0.197, 5.864], [8.29, 10.402, 10.447], [2.197, 5.292, 9.34], [4.464, 6.764, 1.884], [4.702, 4.403, 8.344], [4.806, 9.941, 0.725], [6.763, 6.073, 3.617], [4.994, 9.493, 4.199], [0.897, 2.476, 0.584]], "Zr": [[7.732, 8.354, 1.883], [9.105, 8.588, 4.934], [4.355, 6.537, 5.454], [9.615, 7.66, 9.551], [7.632, 2.934, 2.032], [9.872, 5.495, 4.584], [2.395, 3.181, 6.213], [10.3, 5.349, 1.172], [7.642, 0.918, 4.597], [1.709, 8.216, 3.945], [1.324, 8.032, 7.368], [10.543, 2.408, 3.699], [7.31, 5.814, 7.204], [4.278, 3.712, 0.853], [7.141, 9.294, 7.513], [5.168, 1.271, 6.858], [5.363, 3.392, 4.547], [2.977, 1.377, 9.393], [7.138, 5.537, 10.425], [9.772, 1.05, 7.272], [2.11, 8.404, 0.079], [10.3, 4.33, 8.045], [3.157, 1.172, 3.041], [7.122, 2.383, 9.226], [4.832, 7.543, 9.096], [2.336, 4.907, 3.191]]}}, "run_times": ["melt and quench on the learned potential PET-MAD-S 1.6 (with VASP's single points, to correct its pressure), 6 runs (98 to 100 atoms): 3,828 to 11,775 s each on 4 vCPUs (AMD EPYC, Intel Xeon).", "r²SCAN+rVV10 relaxation in VASP, 6 runs (98 to 100 atoms): 528 to 1,816 s each on 16 vCPUs (AMD EPYC, Intel Xeon).", "r²SCAN response to a field in VASP, 4 runs (98 atoms): 1,162 to 2,979 s each on 16 vCPUs (AMD EPYC, Intel Xeon).", "r²SCAN+rVV10 force constants in VASP, 4 runs (98 atoms): 1,215 to 1,855 s each on 16 vCPUs (AMD EPYC, Intel Xeon).", "r²SCAN+rVV10 elastic constants in VASP, 6 runs (98 to 100 atoms): 1,251 to 3,503 s each on 16 vCPUs (AMD EPYC, Intel Xeon).", "HSE06 levels in VASP, 4 runs (98 atoms): 189 to 397 s each on 16 vCPUs (AMD EPYC, Intel Xeon).", "r²SCAN optical spectrum in VASP, 4 runs (98 atoms): 671 to 1,177 s each on 16 vCPUs (AMD EPYC, Intel Xeon)."]}